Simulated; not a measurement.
{"formula": "YCuOTe", "space_group": "P4/nmm", "property": "electric field gradients and quadrupole couplings", "method": {"name": "r²SCAN", "program": "dft", "known_error": "In our tests on 74 crystals, 83 quadrupole couplings of various elements lay typically 10% from the measured ones, and within 25% four times in five, though small ones can be far off."}, "notes": ["The gradients are for atoms at rest. Vzz is the tensor's principal value of largest size. A coupling is the size of eQVzz/h, for the isotope's tabulated quadrupole moment Q (Stone, IAEA, INDC(NDS)-0833, 2021).", "Spin–orbit coupling is left out, which can move the gradients at and beside Te. In our tests it moved some heavy elements' by next to nothing, and Bi's in Bi₂Se₃ by over half.", "The remaining notes are on the crystal's structure and ground state.", "r²SCAN puts Cu's and Ag's filled d levels too high, so such a compound's gap is typically 0.6 to 1.1 eV too narrow, and can close.", "With spin–orbit coupling a gap in r²SCAN is usually too narrow, so it needn't be nearer the real one than the gap without."], "values": {"sites": {"Y": {"Vzz_1e21_V_per_m2": 8.77, "asymmetry": 0.0}, "Cu": {"Vzz_1e21_V_per_m2": -0.67, "asymmetry": 0.0, "Vzz_axis": "along c", "isotope": "63Cu", "quadrupole_coupling_size_MHz": 3.59, "highest_NQR_line_MHz": 1.79}, "O": {"Vzz_1e21_V_per_m2": 0.44, "asymmetry": 0.0, "isotope": "17O", "quadrupole_coupling_size_MHz": 0.274, "highest_NQR_line_MHz": 0.082}, "Te": {"Vzz_1e21_V_per_m2": 11.0, "asymmetry": 0.0}}}, "structure": {"origin_choice": 2, "cell": {"a": 3.982, "c": 9.391}, "sites": [["Y", "2c", 0.25, 0.25, 0.3862], ["Cu", "2a", 0.75, 0.25, 0], ["O", "2b", 0.75, 0.25, 0.5], ["Te", "2c", 0.25, 0.25, 0.8141]], "relaxed_in": "r²SCAN", "starting_structure": "a calculated one from the Open Quantum Materials Database"}, "ground_state": {"method": "r²SCAN", "program": "dft", "energy_above_hull_meV_per_atom": 43, "magnetic_order": "none"}, "notes_on_the_results": {"notes": ["By Löwdin's projections, Cu's d orbitals hold 9.86 electrons, and dxy + dx²−y² − (dxz + dyz)/2 − dz² is 0.00, with z along the axis of Vzz. These counts move charge from anions to cations, so they compare only between sites with like neighbours, and to about 0.03 electron. A positive imbalance makes Vzz more positive, but uneven p orbitals, which aren't counted, often outweigh it."]}, "run_times": {"this_property": ["r²SCAN single point with electric field gradients (8 atoms, 256 k-points): 10 s on 4 vCPUs (AMD EPYC).", "r²SCAN single point (8 atoms, 256 k-points): 10 s on 4 vCPUs (AMD EPYC).", "Together these used 80 vCPU-seconds."]}}